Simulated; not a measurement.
{"formula": "Sr4Cu2O7", "space_group": "P2_1/c", "property": "dielectric response", "method": {"name": "r²SCAN perturbation theory, at 0 K", "program": "dft"}, "notes": ["In our tests on crystals that have gaps under 1.5 eV and no Pb or Bi, the electronic permittivity was up to 40% off.", "Our six compounds of Cu had electronic permittivities 15 to 38% too high.", "The indices and the reflectance, at normal incidence, hold well below the gap and above the vibrations, and the polarisability is by Clausius and Mossotti's relation. A single permittivity is a mean over directions, and the single index and the reflectance follow from the mean electronic permittivity. The principal indices are listed lowest first, and the birefringence is their spread.", "Tensors have x along a and y in the plane of a and b, and a Born tensor is that of the atom at its site's listed position, with a row for each direction of the field. An element's sites are numbered in the structure's order.", "The listed frequencies are harmonic, at Γ and transverse, with each degenerate set given once. Stability away from Γ wasn't calculated.", "The remaining notes are on the crystal's structure and ground state.", "In our tests on oxides and fluorides of Cu or Ag that is beyond divalent, the gap in r²SCAN was typically 45 to 65% narrower than HSE06's, which may itself be too wide."], "caution": "Some of these results are doubtful; see the notes after them.", "values": {"static_permittivity": 14.6, "electronic_permittivity": 6.64, "ionic_permittivity": 7.91, "refractive_index": 2.58, "principal_refractive_indices": [2.367, 2.671, 2.678], "birefringence": 0.311, "reflectance_below_the_gap": 0.194, "electronic_polarisability_Å3_per_formula_unit": 28.0, "static_permittivity_tensor": [[12.2, 0, -1.4], [0, 16.5, 0], [-1.4, 0, 14.9]], "electronic_permittivity_tensor": [[5.84, 0, -0.55], [0, 7.17, 0], [-0.55, 0, 6.89]], "born_charges_e": [{"site": "Sr1", "mean": 2.55, "tensor": [[2.67, 0.06, 0.07], [-0.56, 2.51, 0.54], [-0.03, -0.07, 2.46]]}, {"site": "Sr2", "mean": 2.54, "tensor": [[2.56, 0.03, 0.07], [-0.28, 2.52, -1.04], [0.18, 0.12, 2.54]]}, {"site": "Cu", "mean": 1.38, "tensor": [[1.88, -0.55, 0.32], [-0.52, 0.94, 1.04], [0.33, 1.31, 1.3]]}, {"site": "O1", "mean": -2.62, "tensor": [[-1.56, -0.98, 0.86], [-0.44, -3.07, 0.85], [0.84, 2.26, -3.24]]}, {"site": "O2", "mean": -1.1, "tensor": [[-0.88, 0.18, 0.05], [0.32, -1.44, -0.88], [0.09, -0.43, -0.98]]}, {"site": "O3", "mean": -2.03, "tensor": [[-2.86, 0.04, -0.5], [0.35, -1.51, -0.26], [-0.24, -0.24, -1.73]]}, {"site": "O4", "mean": -2.02, "tensor": [[-2.6, -0.22, -0.45], [0.3, -1.5, 0.66], [-0.74, 0.16, -1.97]]}], "infrared_active_frequencies_cm-1": [104, 106, 118, 125, 128, 145, 147, 149, 158, 161, 170, 178, 183, 193, 200, 214, 217, 232, 236, 258, 263, 266, 288, 331, 350, 365, 368, 378, 387, 416, 431, 471, 474, 501, 531, 588, 624, 659, 688], "permittivity_that_each_adds": [0.02, 0.03, 0.0, 0.01, 0.01, 1.78, 0.02, 0.06, 1.59, 0.21, 0.12, 0.11, 0.0, 0.01, 0.34, 0.0, 0.67, 0.05, 0.02, 0.05, 0.01, 0.02, 0.44, 0.79, 0.0, 0.04, 0.18, 0.17, 0.0, 0.0, 0.02, 0.01, 0.05, 0.71, 0.0, 0.0, 0.24, 0.04, 0.07], "other_optical_frequencies_cm-1": [94, 98, 114, 119, 123, 127, 135, 145, 149, 158, 166, 179, 184, 200, 205, 219, 221, 229, 239, 246, 271, 280, 286, 315, 326, 352, 379, 407, 416, 438, 486, 507, 518, 531, 608, 656], "highest_polar_longitudinal_frequency_cm-1": 700}, "structure": {"cell": {"a": 6.711, "b": 5.449, "c": 10.74, "beta": 113.7}, "sites": [["Sr", "4e", 0.2876, 0.2247, 0.2051], ["Sr", "4e", 0.2876, 0.7339, 0.4397], ["Cu", "4e", 0.0006, 0.2437, 0.3831], ["O", "2a", 0, 0, 0], ["O", "4e", 0.0007, 0.5066, 0.7749], ["O", "4e", 0.3081, 0.7277, 0.1892], ["O", "4e", 0.3092, 0.2361, 0.4646]], "relaxed_in": "r²SCAN", "starting_structure": "a calculated one from the Materials Project"}, "ground_state": {"method": "r²SCAN", "program": "dft", "energy_above_hull_meV_per_atom": 0, "magnetic_order": "none"}, "notes_on_the_results": {"notes": ["The k-mesh may be coarse for the vibrations. It wasn't refined further, since a small error in their forces would change the static permittivity by under 4%.", "The least direct gap is only 1.22 eV in r²SCAN, whose gaps are usually too narrow, so the electronic permittivity and the figures that grow with it may be too large. In our tests r²SCAN's ε∞ was 7% above measurement in GaAs, but 29% in Cu₂O, whose band edge has d states.", "Of the 7.91 that the ions add to the mean permittivity, 1.78 comes from the vibration at 145 cm⁻¹ (kinetic energy 42% Sr, 32% Cu and 26% O), 1.59 from that at 158 cm⁻¹ (38% Cu, 31% O and 31% Sr) and 0.79 from that at 331 cm⁻¹ (76% O and 20% Cu). The polar vibrations' mean frequency, weighted by what each adds and taken over inverse squares, is 192 cm⁻¹.", "The lowest optical vibration's kinetic energy is 83% Sr and 12% Cu, and the highest one's 83% O and 16% Cu.", "The structure's symmetry forbids piezoelectricity."], "on_the_method": {"known_error": "In our tests against measurements, in r²SCAN, electronic permittivities over 5, in transition metals' compounds, were typically 16% too high (12 crystals), and static ones under 20 in those compounds were 13% off (10, mostly measured at room temperature)."}}, "run_times": {"this_property": ["r²SCAN DFPT Γ-point phonons, permittivity and Born charges with their ground state (26 atoms, 72 k-points, further k-points of its own for the field's response): 2.9 min on 16 vCPUs (AMD EPYC)."]}}